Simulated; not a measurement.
{"formula": "CrMn3P4", "space_group": "Pm", "property": "magnetic ground state among collinear orders", "method": {"name": "r²SCAN", "program": "dft", "known_error": "On metals of V to Ni other than oxides and halides in our tests, it told rightly whether a magnet has a net moment or is an antiferromagnet in 82 of 96, made strong magnets' net moments 14% too large on average, and gave moments to 13 of 22 that have no magnetic order. Its competing phases and elements may have used any of our builds. Put on one zero, their energies agreed within 0.13 meV per atom in nine of ten, but about one magnetic run in fifty ended in another state."}, "notes": ["The moments are spins alone, and a site's is that within a sphere whose radius is about 0.4 of its atom's shortest bond.", "A label such as Mn1 counts that element's sites, in the structure's order.", "r²SCAN puts the magnetic metals Cr, Fe and Co too low in energy beside many of their compounds, so one that has been made can seem unstable, most of all where that element is among its competing phases.", "Plain r²SCAN's moments in the antiferromagnetic metals that we tested were about right where the measured ones are large, but 1 to 2 μB too high where those are about 2 μB or less. Plain r²SCAN also gives moments, small or large, to many metals that have no magnetic order."], "caution": "Some of these results are doubtful; see the notes after them.", "values": {"magnetic_order": "antiferromagnetic", "kind_of_order_is_decided_in_this_method": true, "net_moment_μB_per_formula_unit": 0.0, "site_moments_μB": {"Cr": [2.29, -2.29], "Mn1": [2.92, -2.92], "Mn2": [2.88, -2.88], "Mn3": [2.98, -2.98], "P1": [0.14, -0.14], "P3": [0.04, -0.04]}, "list_of_orders": [{"order": "the ground state's order (spins opposed in all of the Cr–Mn1 pairs at 2.71 Å, none of the Mn2–Mn3 pairs at 2.73 Å, none of the Cr–Mn1 pairs at 2.76 Å, all of the Mn2–Mn3 pairs at 2.77 Å and all of the Cr–Mn3 pairs at 3.10 Å)", "energy_meV_per_magnetic_atom": -66}, {"order": "spins opposed in none of the Cr–Mn1 pairs at 2.71 Å, none of the Mn2–Mn3 pairs at 2.73 Å, none of the Cr–Mn1 pairs at 2.76 Å, none of the Mn2–Mn3 pairs at 2.77 Å and all of the Cr–Mn3 pairs at 3.10 Å", "energy_meV_per_magnetic_atom": -34}, {"order": "Cr opposed to Mn (spins opposed in all of the Cr–Mn1 pairs at 2.71 Å, none of the Mn2–Mn3 pairs at 2.73 Å, all of the Cr–Mn1 pairs at 2.76 Å, none of the Mn2–Mn3 pairs at 2.77 Å and all of the Cr–Mn3 pairs at 3.10 Å)", "energy_meV_per_magnetic_atom": -17.5}, {"order": "parallel spins", "energy_meV_per_magnetic_atom": 0}]}, "structure": {"cell": {"a": 5.43, "b": 3.406, "c": 5.99, "beta": 89.63}, "sites": [["Cr", "1a", 0, 0, 0], ["Mn", "1a", 0.5048, 0, 0.0567], ["Mn", "1b", 0.4915, 0.5, 0.4963], ["Mn", "1b", 0.9946, 0.5, 0.5671], ["P", "1a", 0.2182, 0, 0.3584], ["P", "1a", 0.7132, 0, 0.6989], ["P", "1b", 0.2808, 0.5, 0.864], ["P", "1b", 0.779, 0.5, 0.2032]], "relaxed_in": "r²SCAN", "starting_structure": "a calculated one from the Materials Project"}, "ground_state": {"method": "r²SCAN", "program": "dft", "energy_above_hull_meV_per_atom": 13}, "notes_on_the_results": {"notes": ["By their coarse meshes of k-points, the list's energies can be several meV off.", "Spins are opposed in all of the Cr–Mn1 pairs at 2.71 Å and in none of the Mn2–Mn3 pairs at 2.73 Å.", "This is the lowest state found from 60 collinear starts. The list's distances and energies, per Cr or Mn atom, are from rougher runs with fewer k-points, on one structure close to the final one. With the two compared states relaxed and with the full k-points, this state lies 14.8 meV per Cr or Mn atom below parallel spins. The list leaves out further states, from −16.2 up."]}}